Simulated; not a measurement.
{"formula": "CaGeSiO5", "space_group": "C2/c", "property": "point defect", "of": {"defect": "interstitial H"}, "method": {"name": "r²SCAN supercell at one k-point, searched from several starting structures in PBEsol, corrected for its size, and set against HSE06's band edges", "program": "VASP 6.6.1, with our DFT code for the band edges and the permittivity, and pydefect 0.10.1 for the correction", "known_error": "Hydrogen's levels were 0.07 eV from measured ones on average in eight semiconductors, though in wide gaps it came out deep where a shallow state is also seen; formation energies were 0.5 eV off for Schottky and Frenkel pairs, nearly all in halides, and a like calculation of neutral oxygen vacancies was 0.8 eV off."}, "notes": ["Charges from +1 to −1 were calculated, in a supercell of 80 atoms whose images lie 9.6 Å apart. There, at one mean-value k-point, away from Γ, VASP relaxed eleven defect structures with PBEsol, and then, with r²SCAN, the best at each charge that the defect held. A relaxation stops, often at its first step in the second functional, once it is predicted to gain under 4 meV more in the first or 8 meV in the second, and that gain is counted. One that runs out of steps may have up to 50 meV left. The size correction (after Kumagai and Oba) uses a static permittivity of 9.5 to 11.9 by axis.", "Only its likeliest places were calculated, so a lower one may have been missed. Only the nearest neighbours are listed, so longer bonds may be left out. HSE06 often makes so wide a gap too narrow, by a few tenths of an eV or, in the widest, by over 2 eV, so levels may lie further from one edge or both than is given, and one just inside the true gap may be missed. The edges' error also passes into the formation energies of charged states, and of those with a shallow or localised carrier.", "The remaining notes are on the crystal's structure and ground state.", "The gap in r²SCAN is typically 20 to 30% too narrow, by our tests."], "caution": "Some of these results are doubtful; see the notes after them.", "structure": {"cell": {"a": 6.483, "b": 8.606, "c": 6.767, "beta": 113.52}, "sites": [["Ca", "4e", 0, 0.3326, 0.25], ["Ge", "4a", 0, 0, 0], ["Si", "4e", 0, 0.6843, 0.25], ["O", "4e", 0, 0.0714, 0.25], ["O", "8f", 0.1014, 0.2063, 0.6121], ["O", "8f", 0.1887, 0.433, 0.9148]], "relaxed_in": "r²SCAN", "starting_structure": "a calculated one from the Open Quantum Materials Database"}, "values": {"host_band_gap_eV": 5.72, "stable_charges": [1, -1], "further_charges_may_be_stable": true, "transition_levels": [{"charges": "+1/-1", "above_valence_band_eV": 4.53, "below_conduction_band_eV": 1.19}], "formation_energy_with_fermi_level_at_valence_band_top_eV": {"+1": -1.93, "-1": 7.13}, "formation_energy_with_fermi_level_in_mid_gap_eV": 0.93, "growth_for_these_energies": {"favours_the_defect": "most", "chemical_potentials_from_elements_at_0_K_eV": {"H": -0.71}, "in_equilibrium_with": ["H₂ gas at 1000 K and 1 bar"]}}, "ground_state": {"method": "r²SCAN", "program": "our DFT code", "energy_above_hull_meV_per_atom": 0, "magnetic_order": "none"}, "notes_on_the_results": {"notes": ["Aligned by the mean electrostatic potential, HSE06's valence-band top lies 0.87 eV below r²SCAN's, and its conduction-band bottom 0.32 eV above r²SCAN's, whose gap is 4.53 eV with the supercell's settings. Unless it is said below, a deep level stays put while those edges move, so its depth changes by that edge's shift.", "The level (+1/−1) takes more than one electron at once, but there the charge 0 lies 0.01 eV higher with its electron self-trapped (and its self-interaction taken out), so near that a negative U isn't shown.", "At a charge of +1, it has 1 O at 1.00 Å. At a charge of −1, it has 1 Si at 1.54 Å and 2 Ca at 2.30 to 2.33 Å.", "The following capture's numbers are only for information, and aren't settled, since one of its two states is never stable. At a charge of 0 the defect can capture a hole from the valence-band top, which frees 4.54 eV. The atoms then move, by 4.1 amu^½ Å in mass-weighted distance, and give 2.04 eV to phonons, so the emission peaks at 2.50 eV. Of that relaxation, 0.43 eV is the correction for the cell's size, mostly for the ions' polarisation beyond it. The motion and its forces are only those within the cell. By the forces that set off that motion, the phonons' mean energy is 69 meV, and so the Huang–Rhys factor is 30. That makes the band 0.89 eV wide at half its height in the cold, and 0.95 eV at 300 K. The two states' parabolas cross 0.76 eV up, which is the classical barrier to capture without light. Any error in HSE06's gap passes into these energies. This capture is at the level (+1/0), 4.54 eV above the valence-band top and 1.18 eV below the conduction-band bottom. That isn't among the levels above, since the state at a charge of 0 misses being stable by 0.01 eV where it comes nearest. In that state the electron traps itself. 41% of its orbital is on one Ge, with 41% in all on five O nearby. The Ge's 6 bonds to O, of 1.77 to 1.97 Å, lengthen by between 0.01 and 0.51 Å. The Ge moves 0.23 Å relative to those neighbours.", "With the Fermi level at the valence-band top, the formation energy is 2.61 eV at a charge of 0. By these runs that charge is never stable.", "H₂ is taken as no richer than at 1000 K and 1 bar, and all else is at 0 K. Steam and hydrogen's other gaseous compounds are counted only as solids at 0 K, so in a crystal that hydrogen reduces easily the true formation energy is higher. With the Fermi level less than 1.93 eV above the valence-band top its energy is below zero, so it would form until it had pushed the Fermi level back."]}, "run_times": {"this_property": ["Our DFT code, r²SCAN single point (16 atoms, 63 k-points): 8 s on 4 vCPUs (AMD EPYC).", "Our DFT code, HSE06 single point with band energies (16 atoms, 30 k-points, bands at 1 k-point): 46 s on 16 vCPUs (AMD EPYC).", "Our DFT code, r²SCAN single point with band energies (16 atoms, 135 k-points, bands at 4 k-points): 15 s on 4 vCPUs (AMD EPYC).", "Our DFT code, r²SCAN DFPT Γ-point phonons, permittivity and Born charges with their ground state (16 atoms, 63 k-points, further k-points of its own for the field's response): 18 s on 16 vCPUs (AMD EPYC).", "pydefect, finite-size charge corrections, 15 runs: 2 to 5 s each on 4 vCPUs, summing to 40 s.", "Its runs, timed or not, include those on the perfect crystal, and any on an element, but not those behind its hull of competing phases."]}}